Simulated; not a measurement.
{"formula": "AgMn2InSe4", "space_group": "I-42m", "property": "magnetic ordering temperature, exchange couplings and magnons", "method": {"name": "r²SCAN linear response, with a classical Monte Carlo", "program": "The DFT code and UppASD 6.0.2", "known_error": "On insulators it came within a fifth of the measured ordering temperature for 10 of 16 in our first test, but within a quarter for only 3 of 11 in a second, where it gave 0.5 to 5 times the measured one."}, "notes": ["The spins are turned slightly, with all the electrons free to relax, and the energy is mapped on E = −Σ J e·e over pairs of unit vectors, so a positive J favours parallel spins.", "The magnons are from linear spin-wave theory without anisotropy.", "The response is on a k-mesh of 125 points, with 92 empty bands and a smearing of 0.05 eV.", "The Curie–Weiss temperature is much rougher than an ordering temperature, and can have the wrong sign where couplings compete.", "A coupling's neighbours are the number of such pairs that an atom of its first site has, on average.", "With the same couplings, quantum spins S would have mean-field and Curie–Weiss temperatures (S + 1)/S times as large as these classical ones.", "For Cr, Mn, Fe and Ni, r²SCAN's couplings are about 1.1 to 1.7 times too strong (judging by Alaei et al., arXiv:2504.15764). Classical spins order too low, which partly hides that in the temperature.", "The remaining notes are on the crystal's structure and ground state.", "Without a U, the gap in r²SCAN+rVV10 of a compound with moments on an open d shell can be several times too narrow.", "r²SCAN+rVV10 can choose the wrong magnetic order, or give one to a crystal that really has none."], "values": {"neel_temperature_K": 177, "mean_field_temperature_K": 271, "curie_weiss_temperature_K": -291, "model_keeps_the_order": true, "magnon_bandwidth_meV": 29, "fastest_magnon_speed_km_per_s": 14, "slowest_magnon_speed_km_per_s": 7.5, "mean_spins_with_what_they_induce_μB": {"Mn": 4.88}, "chief_couplings": [{"pair": "Mn–Mn", "distance_Å": 4.22, "neighbours": 4, "spins": "opposed", "J_meV": -16.0}, {"pair": "Mn–Mn", "distance_Å": 7.2, "neighbours": 8, "spins": "parallel", "J_meV": -0.36}, {"pair": "Mn–Mn", "distance_Å": 8.35, "neighbours": 4, "spins": "opposed", "J_meV": -1.3}, {"pair": "Mn–Mn", "distance_Å": 8.35, "neighbours": 4, "spins": "opposed", "J_meV": -0.9}]}, "structure": {"cell": {"a": 5.967, "c": 11.672}, "sites": [["Ag", "2a", 0, 0, 0], ["Mn", "4d", 0, 0.5, 0.25], ["In", "2b", 0, 0, 0.5], ["Se", "8i", 0.2469, 0.2469, 0.368]], "relaxed_in": "r²SCAN+rVV10", "starting_structure": "a guess, made by putting other elements into another crystal's structure, and relaxing or resizing it with learned potentials"}, "ground_state": {"method": "r²SCAN+rVV10", "program": "dft", "energy_above_hull_meV_per_atom": 13, "magnetic_order": "antiferromagnetic"}, "notes_on_the_results": {"notes": ["In this calculation it is an insulator.", "All of one atom's couplings add up to: Mn +70.0 meV. In such a sum each counts as positive where it favours this order. The model fades them out between 7 and 14 Å, and each sum is of the faded ones, though the chief couplings are given whole. In the model, parallel spins lie 73 meV per spin above this order, with the structure held.", "In the model this order is stable against every small turn, so no spiral, canting or other order lies lower."]}, "run_times": {"this_property": ["r²SCAN single point (8 atoms, 75 k-points, spin-polarised, light settings): 18 s on 4 vCPUs (AMD EPYC).", "r²SCAN single point with exchange couplings (8 atoms, 5×5×5 k-mesh, spin-polarised): 2.0 min on 16 vCPUs (AMD EPYC).", "UppASD, classical Heisenberg Monte Carlo temperature scan with the model's ground state and spin waves (2 spins and 112 couplings per cell, supercells of some thousands of spins): 19 s on 16 vCPUs (AMD EPYC).", "Together these used 39 vCPU-minutes."]}}